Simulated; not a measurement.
{"material": "AgMg(110) on AlN(10−10) (wurtzite structure)", "family": "metal films on covalent crystals", "design": {"metal": "AgMg(110)", "substrate": "AlN(10-10)"}, "interface": "AgMg(110) on AlN(10−10) (wurtzite structure)", "metal_structure": "caesium chloride", "model": "A clean film on a clean face, at 0 K. It is strained to a common cell with at least six of its atoms to a layer, and never to a smaller one or a multiple of that, even where the two lattices match, so it usually meets the face at many different sites. The work of adhesion is the work to part them, or twice the metal's surface energy if that is less. The contact angle follows from it by the Young–Dupré equation.", "method": "r²SCAN+rVV10 with PAW at 450 eV, in the DFT code. The learned potential PET-MAD searched for the face's reconstruction and the film's placing, and DFT relaxed the lowest that it found, with the ceramic's lower half held and the film's outer layers rigid. There is no dipole correction. Each material's crystal and surface energy, and an insulator's band edges, were calculated once beforehand, and aren't among this design's timed runs.", "check_against_measurements": {"summary": "This method failed its check. The work of adhesion was compared with published wetting, mostly read at second hand. Nearly all is of liquid drops, whose works were divided by 0.78, the median ratio of the liquids' measured tensions to the calculated surface energies. On 27 pairs, changes were 0.65 J/m² off, where 0.45 was allowed and predicting none gives 0.61, and the values were 0.7 J/m² too high on average, perhaps because the measured faces were oxidised. Changes of metal on one crystal were 0.44 off, against 0.70, and changes of crystal 0.92, against 0.36. The angle was not scored, and the height and the barrier are unchecked. Only six of the listed crystals were compared, and no film of Sb, Bi or a compound.", "properties": {}}, "warnings": ["The film is perfectly ordered, and none of its elements is let gather at a face. Its contact angle is only formal."], "caution": "Some of these results are doubtful; see the notes after them.", "work_of_adhesion_J_per_m2": 1.77, "work_to_part_J_per_m2": 1.77, "work_to_part_before_sides_relax_J_per_m2": 2.26, "work_to_part_by_PET_MAD_J_per_m2": 1.49, "given_back_as_sides_relax_J_per_m2": {"film": 0.18, "ceramic": 0.31}, "contact_angle_degrees": 51, "metal_surface_energy_J_per_m2": 1.09, "ceramic_surface_energy_mean_of_both_faces_J_per_m2": 2.61, "first_layer_above_highest_ceramic_atom_angstrom": 2.3, "first_layer_to_nearest_ceramic_atom": {"Ag–Al": {"least_angstrom": 2.77, "mean_angstrom": 2.94, "film_atoms": 5, "film_atoms_near_the_least": 4, "near_means_within_angstrom": 0.35}, "Ag–N": {"least_angstrom": 2.34, "mean_angstrom": 2.93, "film_atoms": 5, "film_atoms_near_the_least": 2, "near_means_within_angstrom": 0.35}, "Mg–Al": {"least_angstrom": 2.84, "mean_angstrom": 3.0, "film_atoms": 5, "film_atoms_near_the_least": 5, "near_means_within_angstrom": 0.35}, "Mg–N": {"least_angstrom": 2.05, "mean_angstrom": 2.61, "film_atoms": 5, "film_atoms_near_the_least": 3, "near_means_within_angstrom": 0.35}}, "in_the_top_angstrom_of_a_cell_of_the_bare_face": "2 N and 2 Al", "area_angstrom2": 77.1, "film_principal_strains": [0.0336, -0.0234], "angle_as_laid_between_film_shortest_in_plane_bond_and_face_shortest_repeat_degrees": 10.1, "k_mesh": [5, 2, 1], "electron_barrier_with_HSE06_edges_eV": 3.01, "ceramic_HSE06_gap_on_its_mesh_eV": 5.63, "barrier_range_over_the_middle_atoms_eV": 0.45, "barrier_definition": "The bulk's HSE06 conduction edge, lined up on the electrostatic potential at the slab's middle atoms, less the slab's r²SCAN+rVV10 Fermi level. The range is the span of those atoms' line-ups. That span is between single sites of a thin, relaxed slab, and isn't the mean's error. In 173 test designs the innermost atoms alone moved the mean by at most about 0.25 eV.", "bulk_HSE06_and_r2SCAN_edges_seconds_on_16_CPUs": 20, "crystals": ["AgMg is indexed in Pm-3m, with a = 3.288 Å, as DFT relaxed it. It started from the Crystallography Open Database's entry 1509456, which PET-MAD relaxed first."], "structure_relaxed_by_PET_MAD": {"cell_angstrom": [[3.103, 4.973, 0.0], [-12.412, 4.973, 0.0], [0.0, 0.0, 29.275]], "elements": ["Al", "Al", "Al", "Al", "Al", "N", "N", "N", "N", "N", "Al", "Al", "Al", "Al", "Al", "N", "N", "N", "N", "N", "Al", "Al", "Al", "Al", "Al", "N", "N", "N", "N", "N", "Al", "Al", "Al", "Al", "Al", "N", "N", "N", "N", "N", "Al", "Al", "Al", "Al", "Al", "N", "N", "N", "N", "N", "Al", "Al", "Al", "Al", "Al", "N", "N", "N", "N", "N", "Al", "Al", "Al", "Al", "Al", "N", "N", "N", "N", "N", "Al", "Al", "Al", "Al", "Al", "N", "N", "N", "N", "N", "Mg", "Mg", "Mg", "Mg", "Mg", "Ag", "Ag", "Ag", "Ag", "Ag", "Mg", "Mg", "Mg", "Mg", "Mg", "Ag", "Ag", "Ag", "Ag", "Ag", "Mg", "Mg", "Mg", "Mg", "Mg", "Ag", "Ag", "Ag", "Ag", "Ag", "Mg", "Mg", "Mg", "Mg", "Mg", "Ag", "Ag", "Ag", "Ag", "Ag"], "positions_angstrom": [[0.0, 0.126, 5.695], [-9.308, 5.099, 5.695], [-6.206, 5.099, 5.695], [0.0, 5.099, 5.695], [-3.103, 5.099, 5.695], [-9.309, 6.848, 5.5], [-6.206, 6.848, 5.5], [-3.103, 6.848, 5.5], [0.0, 1.876, 5.5], [-3.103, 1.876, 5.5], [-7.757, 7.432, 6.265], [-4.654, 7.432, 6.265], [-4.654, 2.459, 6.265], [-10.86, 7.432, 6.265], [-1.551, 2.459, 6.265], [-10.86, 4.358, 6.333], [-7.757, 4.358, 6.333], [-4.654, 4.358, 6.333], [1.552, 4.358, 6.333], [-1.551, 4.358, 6.333], [-10.86, 4.988, 8.169], [-7.757, 4.988, 8.169], [-4.654, 4.988, 8.169], [1.552, 4.988, 8.169], [-1.551, 4.988, 8.169], [-7.757, 6.874, 8.143], [-4.654, 6.874, 8.143], [-4.654, 1.901, 8.143], [-10.86, 6.874, 8.143], [-1.552, 1.901, 8.143], [-9.309, 7.455, 9.022], [-6.206, 7.456, 9.022], [-3.103, 7.456, 9.022], [0.0, 2.483, 9.022], [-3.103, 2.483, 9.022], [-9.309, 9.353, 9.022], [-9.309, 4.38, 9.022], [-6.206, 4.38, 9.022], [0.0, 4.38, 9.022], [-3.103, 4.38, 9.022], [-9.306, 9.946, 10.826], [-9.306, 4.976, 10.826], [-6.208, 4.972, 10.83], [-0.001, 4.974, 10.82], [-3.104, 4.978, 10.823], [-9.308, 6.874, 10.832], [-6.201, 6.871, 10.835], [-3.105, 6.874, 10.834], [0.006, 1.896, 10.831], [-3.105, 1.898, 10.823], [-7.755, 7.476, 11.69], [-4.651, 7.463, 11.723], [-4.654, 2.499, 11.696], [1.553, 2.492, 11.714], [-1.55, 2.492, 11.684], [-10.854, 4.399, 11.728], [-7.762, 4.381, 11.724], [-4.651, 4.395, 11.721], [1.549, 4.381, 11.708], [-1.552, 4.383, 11.713], [-10.854, 4.986, 13.546], [-7.758, 4.956, 13.535], [-4.657, 4.963, 13.538], [1.56, 4.958, 13.505], [-1.559, 4.95, 13.518], [-7.758, 6.85, 13.492], [-4.65, 6.859, 13.588], [-4.651, 1.866, 13.503], [-10.853, 6.879, 13.573], [-1.552, 1.879, 13.492], [-9.264, 7.533, 14.345], [-6.245, 7.495, 14.345], [-6.166, 2.537, 14.37], [-0.036, 2.518, 14.365], [-3.1, 2.489, 14.329], [-9.308, 9.362, 14.345], [-9.309, 4.373, 14.401], [-6.207, 4.365, 14.343], [0.008, 4.378, 14.37], [-3.107, 4.338, 14.368], [-0.073, 9.42, 16.399], [-4.793, 6.902, 16.988], [-6.188, 9.637, 16.442], [-7.618, 12.289, 17.009], [-12.306, 9.858, 16.346], [-1.714, 6.927, 16.805], [-3.14, 9.43, 16.678], [-7.752, 7.096, 16.813], [-9.259, 9.819, 16.642], [-10.725, 12.223, 16.815], [-1.523, 4.64, 19.058], [-2.848, 7.631, 19.188], [-3.945, 10.589, 19.098], [-8.412, 8.642, 19.072], [-9.536, 11.589, 19.192], [-1.212, 9.977, 18.973], [-5.664, 8.222, 19.131], [-6.696, 11.014, 19.15], [-11.158, 9.24, 18.966], [0.003, 7.139, 19.099], [-0.584, 8.62, 21.451], [-4.928, 6.631, 21.451], [-6.17, 9.615, 21.451], [-7.411, 12.598, 21.451], [-11.755, 10.609, 21.451], [-2.136, 6.134, 21.451], [-3.377, 9.118, 21.451], [-7.721, 7.128, 21.451], [-8.962, 10.112, 21.451], [-10.203, 13.096, 21.451], [-1.515, 4.642, 23.776], [-2.756, 7.626, 23.776], [-3.998, 10.609, 23.776], [-8.342, 8.62, 23.776], [-9.583, 11.604, 23.776], [-1.205, 10.112, 23.776], [-5.549, 8.123, 23.776], [-6.79, 11.107, 23.776], [-11.134, 9.118, 23.776], [0.036, 7.128, 23.776]]}, "structure_relaxed_by_DFT": {"cell_angstrom": [[3.103, 4.973, 0.0], [-12.412, 4.973, 0.0], [0.0, 0.0, 29.275]], "elements": ["Al", "Al", "Al", "Al", "Al", "N", "N", "N", "N", "N", "Al", "Al", "Al", "Al", "Al", "N", "N", "N", "N", "N", "Al", "Al", "Al", "Al", "Al", "N", "N", "N", "N", "N", "Al", "Al", "Al", "Al", "Al", "N", "N", "N", "N", "N", "Al", "Al", "Al", "Al", "Al", "N", "N", "N", "N", "N", "Al", "Al", "Al", "Al", "Al", "N", "N", "N", "N", "N", "Al", "Al", "Al", "Al", "Al", "N", "N", "N", "N", "N", "Al", "Al", "Al", "Al", "Al", "N", "N", "N", "N", "N", "Mg", "Mg", "Mg", "Mg", "Mg", "Ag", "Ag", "Ag", "Ag", "Ag", "Mg", "Mg", "Mg", "Mg", "Mg", "Ag", "Ag", "Ag", "Ag", "Ag", "Mg", "Mg", "Mg", "Mg", "Mg", "Ag", "Ag", "Ag", "Ag", "Ag", "Mg", "Mg", "Mg", "Mg", "Mg", "Ag", "Ag", "Ag", "Ag", "Ag"], "positions_angstrom": [[0.0, 0.126, 5.695], [-9.308, 5.099, 5.695], [-6.206, 5.099, 5.695], [0.0, 5.099, 5.695], [-3.103, 5.099, 5.695], [-9.309, 6.848, 5.5], [-6.206, 6.848, 5.5], [-3.103, 6.848, 5.5], [0.0, 1.876, 5.5], [-3.103, 1.876, 5.5], [-7.757, 7.432, 6.265], [-4.654, 7.432, 6.265], [-4.654, 2.459, 6.265], [-10.86, 7.432, 6.265], [-1.551, 2.459, 6.265], [-10.86, 4.358, 6.333], [-7.757, 4.358, 6.333], [-4.654, 4.358, 6.333], [1.552, 4.358, 6.333], [-1.551, 4.358, 6.333], [-10.86, 4.988, 8.169], [-7.757, 4.988, 8.169], [-4.654, 4.988, 8.169], [1.552, 4.988, 8.169], [-1.551, 4.988, 8.169], [-7.757, 6.874, 8.143], [-4.654, 6.874, 8.143], [-4.654, 1.901, 8.143], [-10.86, 6.874, 8.143], [-1.552, 1.901, 8.143], [-9.309, 7.455, 9.022], [-6.206, 7.456, 9.022], [-3.103, 7.456, 9.022], [0.0, 2.483, 9.022], [-3.103, 2.483, 9.022], [-9.309, 9.353, 9.022], [-9.309, 4.38, 9.022], [-6.206, 4.38, 9.022], [0.0, 4.38, 9.022], [-3.103, 4.38, 9.022], [-9.305, 9.945, 10.827], [-9.305, 4.974, 10.828], [-6.208, 4.97, 10.832], [-0.002, 4.971, 10.826], [-3.104, 4.972, 10.827], [-9.309, 6.873, 10.827], [-6.202, 6.869, 10.829], [-3.108, 6.869, 10.829], [0.006, 1.897, 10.827], [-3.106, 1.895, 10.822], [-7.756, 7.472, 11.696], [-4.654, 7.459, 11.723], [-4.658, 2.49, 11.699], [1.554, 2.49, 11.716], [-1.55, 2.488, 11.691], [-10.855, 4.394, 11.715], [-7.76, 4.377, 11.714], [-4.652, 4.385, 11.713], [1.551, 4.381, 11.701], [-1.553, 4.378, 11.71], [-10.853, 4.978, 13.541], [-7.756, 4.954, 13.535], [-4.659, 4.949, 13.54], [1.565, 4.955, 13.51], [-1.562, 4.938, 13.531], [-7.757, 6.848, 13.483], [-4.654, 6.846, 13.557], [-4.662, 1.856, 13.491], [-10.854, 6.876, 13.547], [-1.545, 1.879, 13.487], [-9.268, 7.514, 14.356], [-6.238, 7.49, 14.348], [-6.184, 2.521, 14.367], [-0.02, 2.522, 14.37], [-3.106, 2.474, 14.318], [-9.303, 9.347, 14.334], [-9.308, 4.367, 14.378], [-6.207, 4.348, 14.332], [0.011, 4.384, 14.37], [-3.112, 4.32, 14.369], [-0.118, 9.362, 16.412], [-4.85, 6.846, 16.963], [-6.194, 9.638, 16.418], [-7.587, 12.327, 16.988], [-12.267, 9.915, 16.347], [-1.793, 6.873, 16.777], [-3.177, 9.364, 16.678], [-7.759, 7.097, 16.772], [-9.242, 9.866, 16.614], [-10.628, 12.311, 16.81], [-1.527, 4.63, 19.01], [-2.864, 7.621, 19.154], [-3.94, 10.614, 19.064], [-8.411, 8.643, 19.035], [-9.524, 11.591, 19.168], [-1.23, 9.954, 18.986], [-5.643, 8.256, 19.093], [-6.703, 11.012, 19.128], [-11.146, 9.26, 18.967], [0.002, 7.124, 19.026], [-0.593, 8.622, 21.405], [-4.937, 6.632, 21.405], [-6.178, 9.616, 21.405], [-7.419, 12.6, 21.405], [-11.763, 10.611, 21.405], [-2.144, 6.135, 21.405], [-3.385, 9.119, 21.405], [-7.73, 7.13, 21.405], [-8.971, 10.113, 21.405], [-10.212, 13.097, 21.405], [-1.524, 4.644, 23.73], [-2.765, 7.627, 23.73], [-4.006, 10.611, 23.73], [-8.35, 8.622, 23.73], [-9.591, 11.605, 23.73], [-1.213, 10.113, 23.73], [-5.558, 8.124, 23.73], [-6.799, 11.108, 23.73], [-11.143, 9.119, 23.73], [0.028, 7.13, 23.73]]}, "notes_on_the_results": {"warnings": ["The first layer's atoms have moved sideways against one another by 0.6 Å in rms, so that layer has turned or rearranged under the rest of the film, and the results are for that structure. In PET-MAD this placing takes 1.49 J/m² to part, against a median of 1.49 for all 16."]}, "run_times": ["search of a film's placings with PET-MAD (120 atoms): 62 s on 16 vCPUs (AMD EPYC).", "r²SCAN+rVV10 relaxation of a slab, 5 runs (40 to 120 atoms): 104 to 321 s each on 16 vCPUs (AMD EPYC, Intel Xeon).", "r²SCAN+rVV10 levels of a slab (120 atoms): 110 s on 16 vCPUs (Intel Xeon)."]}